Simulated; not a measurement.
{"formula": "SrC2O2N2", "space_group": "R3c", "property": "point defect", "of": {"defect": "interstitial H"}, "method": {"name": "DD-RSH-CAM supercell at one k-point, with the atoms held where r²SCAN left them after a search in PBEsol, and corrected for its size", "program": "VASP 6.6.1, with our DFT code for the band gap and the permittivities, and pydefect 0.10.1 for the correction", "known_error": "Hydrogen's levels were 0.13 eV from measured ones on average in eight semiconductors, though in wide gaps it came out deep where a shallow state is also seen."}, "notes": ["Charges from +1 to −1 were calculated, in a supercell of 84 atoms whose images lie 10.8 Å apart. There, at one mean-value k-point, away from Γ, VASP relaxed 13 defect structures with PBEsol, and then, with r²SCAN, the best at each charge that the defect held. A relaxation stops, often at its first step in the second functional, once it is predicted to gain under 4 meV more in the first or 8 meV in the second, and that gain is counted. One that runs out of steps may have up to 50 meV left. The size correction (after Kumagai and Oba) uses a static permittivity of 8.8 to 8.9 by axis.", "Only its likeliest places were calculated, so a lower one may have been missed. Only the nearest neighbours are listed, so longer bonds may be left out.", "In our tests on nine oxides of Zn, Cd or main-group metals, DD-RSH-CAM's gap was always wider than the measured one, by 0.7 eV on average. So this gap may be too wide, and levels may lie nearer one edge or both than is given.", "The remaining notes are on the crystal's structure and ground state.", "The gap in r²SCAN is typically 20 to 30% too narrow, by our tests."], "structure": {"cell": {"a": 11.914, "c": 12.56}, "sites": [["Sr", "18b", 0.0049, 0.3573, 0], ["C", "18b", 0.1204, 0.022, 0.1416], ["C", "18b", 0.1263, 0.0423, 0.8811], ["O", "18b", 0.141, 0.4278, 0.8132], ["O", "18b", 0.1704, 0.4175, 0.5421], ["N", "18b", 0.023, 0.1247, 0.6405], ["N", "18b", 0.0442, 0.1306, 0.3827]], "relaxed_in": "r²SCAN", "starting_structure": "a measured one from the Crystallography Open Database"}, "values": {"host_band_gap_eV": 7.28, "stable_charges": [1, -1], "transition_levels": [{"charges": "+1/-1", "above_valence_band_eV": 4.58, "below_conduction_band_eV": 2.7}]}, "ground_state": {"method": "r²SCAN", "program": "our DFT code", "energy_above_hull_meV_per_atom": 0, "magnetic_order": "none"}, "notes_on_the_results": {"notes": ["VASP then ran DD-RSH-CAM on three of the defect's structures and on the perfect cell, with the atoms held. Those are the states that were stable in r²SCAN or might become so, and the hybrid hasn't tested any other charge. The valence-band top is the perfect cell's highest level, moved by r²SCAN's step from its k-point to the true top, and the gap of 7.3 eV is DD-RSH-CAM's by our DFT code. DD-RSH-CAM's share of exact exchange falls from 100% at short range to 33% at long range, which is the inverse of the crystal's electronic permittivity, and is half way between at 0.3 Å.", "As the Fermi level rises through the gap, the defect's charge goes from +1 to −1. (+1/−1) lies 4.58 eV above the valence-band top and 2.70 eV below the conduction-band bottom. It takes more than one electron at once (negative U), and there the charge 0 lies 1.01 eV higher.", "Counting from the valence-band top, the study from r²SCAN's energies, in HSE06's gap of 5.4 eV, has (+1/−1) at 3.36 eV. That puts (+1/−1) 2.02 eV below HSE06's conduction-band bottom.", "At a charge of +1, it has 1 N at 1.02 Å. At a charge of −1, it has 1 C at 1.11 Å."]}, "run_times": {"this_property": ["Our DFT code, r²SCAN DFPT permittivity and Born charges with their ground state (42 atoms, 3×3×3 k-mesh, further k-points of its own for the field's response): 27 s on 16 vCPUs (AMD EPYC).", "Our DFT code, RPA@r²SCAN dielectric matrix at one q-point with its ground state (42 atoms, 1 k-point, 2,147 empty bands, 100 eV screening cutoff): 67 s on 16 vCPUs (AMD EPYC).", "Our DFT code, DD-RSH-CAM single point (42 atoms, 3×3×3 k-mesh): 2.0 min on 16 vCPUs (AMD EPYC).", "Our DFT code, DD-RSH-CAM's screened stand-in single point with band energies (42 atoms, 3×3×3 k-mesh, bands at 1 k-point): 3.0 min on 16 vCPUs (AMD EPYC).", "Our DFT code, r²SCAN single point (42 atoms, 3×3×3 k-mesh): 23 s on 4 vCPUs (Intel Xeon 6975P-C).", "Our DFT code, HSE06 single point with band energies (42 atoms, 3×3×3 k-mesh, bands at 1 k-point): 2.4 min on 16 vCPUs (AMD EPYC).", "Our DFT code, r²SCAN single point with band energies (42 atoms, 54 k-points, bands at 4 k-points): 15 s on 16 vCPUs (AMD EPYC).", "Our DFT code, r²SCAN DFPT Γ-point phonons, permittivity and Born charges with their ground state (42 atoms, 3×3×3 k-mesh, further k-points of its own for the field's response): 3.0 min on 16 vCPUs (AMD EPYC).", "pydefect, finite-size charge corrections, 15 runs: 2 to 3 s each on 4 vCPUs, summing to 32 s.", "Its runs, timed or not, include those on the perfect crystal, and the semilocal search for the defect's structures."]}}